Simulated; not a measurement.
{"formula": "GaCrS3", "space_group": "Pnma", "property": "lattice thermal conductivity", "of": {"temperature_K": 600}, "method": {"name": "the phonons' Boltzmann equation with three-phonon, four-phonon and isotope scattering but none by spins, and wave-like tunnelling between branches, on forces from r²SCAN", "program": "The DFT code, phono3py 4.13 and FourPhonon 1.3, with our own scripts for the force constants", "known_error": "In our test of r²SCAN near 300 K on 44 crystals that are bonded in three dimensions, it lay typically 13% above single crystals' measured values and 50% above polycrystals', and one in ten was off by a factor of 2. None of those was a metal or a magnet, or held hydrogen."}, "notes": ["The crystal is taken as perfectly ordered, and any mixing of its elements on one kind of site, as in a solid solution, would usually lower the conductivity, and greatly if their masses differ widely.", "The conductivity is a mean over directions, for the perfect lattice as it is at 0 K, whether or not that survives to this temperature.", "The force constants were fitted to the forces in 70 randomly displaced supercells, with Born charges found by perturbation theory with PBEsol+U, on the crystal as relaxed in that, with a U of 2.8 eV on Cr.", "The forces are those of the antiferromagnetic state that was calculated, at 0 K. Heat that the spins carry is left out, and so is their scattering of phonons. That scattering would lower the lattice's part, above all where the spins are disordered. In our test at 300 K, MnF₂, MnO and MnTe, and NiO and Fe₂O₃ with a U, came out at 0.7 to 1.4 times their measured conductivities, but Cr₂O₃ at 3.4 times.", "The strongest bonds set the cubic forces' share, which says little of a loosely held atom.", "The carriers' medians are weighted by the heat that each mode carries, and that of the free path needn't be the product of the other two. These medians follow whichever modes still carry the heat, so more scattering can raise them.", "The carriers' speed along a direction is only its part that way, and the figures that name no direction are of the mean.", "Branches are counted from the lowest at each wavevector.", "The phonons' mesh has 325 wavevectors, and a listed mode's share of the heat is that of all its equivalent wavevectors together. The modes nearest Γ also stand for the longer waves that the mesh misses, so their shares, and those of the lowest frequencies, depend on the mesh.", "Tunnelling between branches is in the conductivity, and is left out of the shares of the heat and of the medians.", "An element's sites are numbered in the order in which the structure lists them.", "The heat capacity and the diffusivity too are the vibrations' alone.", "Wavevectors q are in the reciprocal axes of the conventional cell.", "The remaining notes are on the crystal's structure and ground state.", "r²SCAN can choose the wrong magnetic order, or give one to a crystal that really has none."], "caution": "The crystal's structure or ground state is in some doubt; see the notes after the results.", "structure": {"cell": {"a": 9.783, "b": 3.586, "c": 11.881}, "sites": [["Ga", "4c", 0.2345, 0.25, 0.2042], ["Cr", "4c", 0.404, 0.25, 0.8903], ["S", "4c", 0.2615, 0.25, 0.3932], ["S", "4c", 0.4065, 0.25, 0.683], ["S", "4c", 0.4266, 0.25, 0.0953]], "relaxed_in": "r²SCAN", "starting_structure": "a calculated one from the Open Quantum Materials Database"}, "values": {"conductivity_W_per_m_K": 8.1, "conductivity_by_axis_W_per_m_K": {"a": 4.1, "b": 15, "c": 4.8}, "isotopically_pure_conductivity_W_per_m_K": 8.1, "conductivity_in_100_nm_grains_W_per_m_K": 4.8, "conductivity_by_axis_within_one_100_nm_grain_W_per_m_K": {"a": 2.1, "b": 10, "c": 2.4}, "frequency_below_which_heat_is_carried_in_100_nm_grains_cm-1": {"50%": 79, "90%": 157}, "percent_of_heat_by_the_lowest_three_branches_in_100_nm_grains": 36, "lattice_thermal_diffusivity_mm2_per_s": 4.2, "isochoric_heat_capacity_MJ_per_m3_K": 1.92, "heat_carriers": {"median_free_path_nm": 52, "median_speed_km_per_s": 2.5, "median_lifetime_ps": 20, "percent_of_heat_capacity_that_carries_half_the_heat": 1.3}, "heat_carriers_along_the_best_direction": {"median_speed_km_per_s": 2.3, "median_lifetime_ps": 13, "percent_of_heat_capacity_that_carries_half_the_heat": 1.7}, "heat_carriers_along_the_worst_direction": {"median_speed_km_per_s": 1.8, "median_lifetime_ps": 38, "percent_of_heat_capacity_that_carries_half_the_heat": 0.22}, "frequency_below_which_heat_is_carried_cm-1": {"50%": 53, "90%": 131}, "percent_of_heat_by_frequency_cm-1": {"0 to 20": 10, "20 to 40": 21, "40 to 60": 25, "60 to 80": 12, "80 to 100": 12, "100 to 120": 8, "120 to 140": 4, "140 to 160": 3, "160 to 180": 2, "over 180": 4}, "percent_of_heat_by_branch": {"1": 21, "2": 19, "3": 8, "4": 15, "5": 6, "6": 4, "7 to 60": 28}, "modes_that_carry_the_most_heat": [{"branch": 4, "at": "q = (0, 1/13, 1/5)", "equivalent_wavevectors": 4, "frequency_cm-1": 48, "speed_km_per_s": 4.9, "lifetime_ps": 48, "percent_of_heat": 3.0}, {"branch": 1, "at": "q = (0, 0, 1/5)", "equivalent_wavevectors": 2, "frequency_cm-1": 14, "speed_km_per_s": 2.5, "lifetime_ps": 380, "percent_of_heat": 3.0}, {"branch": 4, "at": "q = (0, 1/13, 0)", "equivalent_wavevectors": 2, "frequency_cm-1": 44, "speed_km_per_s": 5.3, "lifetime_ps": 64, "percent_of_heat": 2.9}, {"branch": 2, "at": "q = (0, 1/13, 0)", "equivalent_wavevectors": 2, "frequency_cm-1": 19, "speed_km_per_s": 2.8, "lifetime_ps": 180, "percent_of_heat": 2.4}, {"branch": 4, "at": "q = (1/5, 1/13, 1/5)", "equivalent_wavevectors": 8, "frequency_cm-1": 53, "speed_km_per_s": 4.0, "lifetime_ps": 28, "percent_of_heat": 2.0}, {"branch": 4, "at": "q = (1/5, 1/13, 0)", "equivalent_wavevectors": 4, "frequency_cm-1": 50, "speed_km_per_s": 4.8, "lifetime_ps": 32, "percent_of_heat": 2.0}, {"branch": 1, "at": "q = (1/5, 1/13, 1/5)", "equivalent_wavevectors": 8, "frequency_cm-1": 25, "speed_km_per_s": 2.5, "lifetime_ps": 63, "percent_of_heat": 1.8}, {"branch": 2, "at": "q = (1/5, 1/13, 1/5)", "equivalent_wavevectors": 8, "frequency_cm-1": 37, "speed_km_per_s": 2.9, "lifetime_ps": 42, "percent_of_heat": 1.6}], "heat_capacity_weighted_anharmonic_linewidth_percent_of_frequency": 1.3, "cubic_forces_at_classical_thermal_displacements_percent_of_harmonic": 23, "four_phonon_percent_of_heat_carrying_phonons_scattering": 10, "tunnelling_percent_of_conductivity": 2}, "ground_state": {"method": "r²SCAN", "program": "dft", "energy_above_hull_meV_per_atom": 0, "magnetic_order": "antiferromagnetic"}, "notes_on_the_results": {"notes": ["The conductivity would be 12% higher without four-phonon scattering, and 4% lower in the relaxation-time approximation.", "Our own correction for the longest sound waves, which phono3py's mesh samples poorly, gives 12% of the conductivity.", "The grains' walls are taken to scatter every phonon. The conductivity in grains includes 0.18 W/(m K) of tunnelling, which was calculated again with the walls' scattering added to the modes' widths. The values by axis within one grain include tunnelling.", "By the fitted force constants, the lowest optical mode at Γ is 37 cm⁻¹, with 49% of its kinetic energy on Ga, 39% on S (19% on S2 and 15% on S1) and 12% on Cr; and the lowest mode of the waves that double the cell, at q = (1/2, 0, 1/2), is 35 cm⁻¹, with 46% of its kinetic energy on S (18% on S3 and 14% on S1), 29% on Cr and 25% on Ga. Under 40 cm⁻¹ the fit can be off by tens of cm⁻¹, and can hide a weak instability. A mode can be low because its atoms are heavy, so these shares needn't show which atom is held most loosely.", "A separate calculation of its harmonic spectrum, by frozen waves, found no imaginary mode at its own wavevectors.", "The remaining notes are on the crystal's structure and ground state.", "Without a U, the gap in r²SCAN of a compound with moments on an open d shell can be several times too narrow."]}, "run_times": {"this_property": ["Drawing of randomly displaced supercells: 2 s on 4 vCPUs (AMD EPYC).", "r²SCAN single point, 74 runs (spin-polarised): from 19 s (60 atoms, 2×2×2 k-mesh) to 98 s (100 atoms, 12 k-points) on 16 vCPUs, summing to 52 min.", "PBEsol+U single point (20 atoms, 24 k-points, spin-polarised): 21 s on 4 vCPUs (AMD EPYC).", "PBEsol+U single point (20 atoms, 96 k-points, spin-polarised): 14 s on 16 vCPUs (AMD EPYC).", "PBEsol+U relaxation (20 atoms, 24 k-points, spin-polarised, 6 steps): 18 s on 16 vCPUs (AMD EPYC).", "PBEsol+U single point with band energies, 6 runs (20 atoms, 96 k-points, spin-polarised): from 10 s (bands at 10 k-points) to 36 s (bands at 84 k-points) on 16 vCPUs (AMD EPYC), summing to 2.2 min.", "PBEsol+U DFPT permittivity and Born charges with their ground state (20 atoms, 40 k-points, further k-points of its own for the field's response, spin-polarised): 2.6 min on 16 vCPUs (AMD EPYC).", "phono3py and FourPhonon, phonon Boltzmann transport with three-phonon scattering and randomly sampled four-phonon processes, after a fit of force constants to given forces (20 atoms, 325 three-phonon q-points): 4.4 min on 16 vCPUs (AMD EPYC).", "Together these used 16 vCPU-hours."]}}